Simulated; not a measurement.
{"subject": "SiGe with V on 6.25% of the Si sites (1.5×10²¹ cm⁻³)", "series": ["Dopants on 6.25% of the Si sites of SiGe (1.5×10²¹ cm⁻³)", "V on Si in SiGe"], "host": {"name": "SiGe", "space_group": "F-43m", "conventional_vectors_ang": {"a": [5.547, 0.0, 0.0], "b": [0.0, 5.547, 0.0], "c": [0.0, 0.0, 5.547]}, "about": "Its lattice was relaxed beforehand in our DFT code, with r²SCAN. It's an ordered model of an alloy whose real crystals are usually disordered.", "conduction_edge_at": "0.83 of the way from Γ to X", "valence_edge_at": "Γ"}, "cell": {"about": "One neutral dopant in a periodic cell with the undoped lattice, so the dopants form an ordered array, all of them substitutional, with no pairs, clusters or compensating defects. It doesn't show whether so much can be dissolved, or how much of it would be active in a real sample. In particular, one neutral dopant can't form a negative DX centre by taking another's electron.", "formula": "Ge16Si15V", "nearest_dopants_apart_ang": 9.6, "vectors_ang": [[-5.547, 5.547, 5.547], [5.547, -5.547, 5.547], [5.547, 5.547, -5.547]]}, "structure": {"method": "r²SCAN in VASP 6.6.1 (our patched build), on a k-mesh of 3×3×3, through Γ, with our own optimiser. PBEsol first relaxed 6 starts with no symmetry in a cell of 64 atoms: the dopant on its site, with its neighbours moved out or in, with a bond broken in either of two ways, and shaken. r²SCAN then relaxed the lowest few there, each with the symmetry that it nearly had, and the best once more with no symmetry and a bond stretched. The lowest, and up to three others that might be lower at this concentration, were then relaxed in this cell. A form with less symmetry is taken only if it's lower by about 0.03 eV. In r²SCAN, a dopant whose valence differs from the replaced atom's began with a moment, and unless one is given lost it, or was lower without it. A hybrid's own relaxation, which wasn't run, might trap a carrier that this leaves free. On a k-mesh of 6×6×6, shifted off Γ, the best form's forces were large, so it was relaxed again there.", "site": "Si site, beside 4 Ge", "point_group": "-43m", "keeps_the_site's_symmetry": true, "dopant's_move_ang": 0.0, "bonds_ang": ["Ge 2.471", "Ge 2.471", "Ge 2.471", "Ge 2.471"], "moment_bohr_magnetons": 2.45, "the_replaced_atom's_bonds_ang": ["Ge 2.402", "Ge 2.402", "Ge 2.402", "Ge 2.402"], "atoms_near_the_dopant_ang": ["V 0.000 0.000 0.000", "Ge -1.427 1.427 1.427", "Ge -1.427 -1.427 -1.427", "Ge 1.427 1.427 -1.427", "Ge 1.427 -1.427 1.427", "Si 0.010 -2.785 2.785", "Si 0.010 2.785 -2.785", "Si -2.785 0.010 2.785", "Si 2.785 2.785 -0.010", "Si 2.785 -0.010 2.785", "Si -2.785 2.785 0.010", "Si -0.010 2.785 2.785", "Si -0.010 -2.785 -2.785", "Si 2.785 0.010 -2.785", "Si 2.785 -2.785 0.010", "Si -2.785 -0.010 -2.785", "Si -2.785 -2.785 -0.010"]}, "lattice_strain": {"method": "r²SCAN in VASP 6.6.1 (our patched build): the doped cell's stress, less the undoped cell's and corrected for the plane waves' cutoff and the forces left on its atoms, over the host's stiffness. This is the strain that would free the cell, to first order, averaged over the dopant's orientations. It includes the free carriers' own effect. The bands below are at the undoped lattice, and the gap's further change is the undoped host's under this strain, in r²SCAN.", "known_error": "Against measured lattices, for 17 dopants in Si, Ge, diamond, GaAs, GaSb and two oxides, the median error in the strain over the dopants' density was 0.25 Å³, or 9%, with every sign right, which passed our check. In those oxides, Nb's in SrTiO₃ was 1% too large, and Sn's in In₂O₃ 37% too small. It has no layered host.", "mean_linear_strain_percent": 0.315, "linear_strain_over_the_dopants'_density_ang3": 2.15, "gap's_further_change_eV": 0.015}, "bands": {"method": "Each method is a self-consistent run in VASP 6.6.1 (our patched build) on the structure above, with a Gaussian smearing of 0.08 eV and no spin–orbit coupling. Our own script unfolds its orbitals by projecting them on the host's Bloch states. A doped cell's band edge is where most of the weight of the host's edge state has gone, so the dopant's own states may lie in the gap beyond it. Where the dopant splits degenerate states, an edge or valley is the mean of those that fold onto one k-point of the cell. Changes are from the same cell with no dopant, and an edge's own shift is against the mean potential at the cores of the host's atoms beyond the dopant's neighbours. A share on an atom is that of the weight within all the atoms' spheres. Carriers count as free where over half of their orbital (or 35%, if that gives a whole number of them) lies on the host's few states nearest the edge, or nearly all on its nearest dozen, and the edge itself holds some. Two filled orbitals that share one such state evenly count as one. The plane waves reach 330 eV, with the PAW files Ge_GW, Si_GW and V_sv. The undoped host's Fermi surface for that many carriers comes from fine k-meshes of its primitive cell, in the same method, at 0 K, and gives the rigid bands' values. The unfolded band's shift and slope at 4 pairs of k-points then give the values with the dopant, and those with the same carriers in a uniform background in its place. Those points lie away from the array's Bragg planes, on HSE06's surface for the nearest of 0.5, 1, 2 or 3 carriers in the cell. An ordered array also slows an orbital just by mixing in the host's states that it folds nearby, as a random alloy wouldn't. So the slope is divided by that which the same mixture of up to 14 of the nearest would have in the rigid bands. The Fermi level and the edges keep the array's repulsion between those states, except among nearly level ones, whose mean is taken. The optical mass is ne²/ε₀ωp², with ωp unscreened, so a measured plasma edge lies lower by about √ε∞. It has no enhancement by phonons. None of these functionals has the carriers' dynamical screening, which narrows a real doped crystal's gap, and only the hybrid has part of their exchange. Levels are from the doped cell's valence edge, and their ranges are over the k-points that were run. The dopant's own are the states with over a quarter of their weight on it, within the energies that were looked at. For these levels, an edge that isn't well defined is taken as the undoped cell's, aligned by the potential at the cores, or, in a cell with no free carriers or partly filled band, as its lowest empty level, if that is higher.", "known_error": "The masses missed our check against measured plasma energies: for 10 pairs of host and dopant, HSE06's median error was 32%, and the meta-GGAs' 19 to 34%. In HSE06, Mo in In₂O₃ got no mass, and counts as a miss. P in Ge was within 1%, Sn in In₂O₃ about 10% too light, C in GaAs 45% too heavy, and Nb in SrTiO₃ 65% too light. Two labs' masses for Al in ZnO themselves differ by a factor of 1.8. The rise of the absorption edge, or of the Fermi level over the valence edge, missed our check: for 10 donors in oxides and GaN, HSE06's was always above the measured one, by a median of 0.24 eV, or 82%, and the meta-GGAs' by 0.23 to 0.29 eV. It had the right order in 39 of the 41 pairs of one lab's samples that differ by over 0.05 eV. The gap's narrowing by carriers missed our check: for Si in β-Ga₂O₃ and Zn in GaAs, HSE06 gave only about 12% of that inferred from measurements, and the meta-GGAs about 5%. Which of a dopant's carriers are bound, and its own levels, weren't checked against measurements, and one dopant in a cell can't be a mixture of charge states. Mo on 6.25% of In₂O₃'s In sites has no free electrons here in HSE06, though measured Mo-doped films have 2 to 5×10²⁰ cm⁻³. In our tests on F in ZnO and Al in Si, a cutoff of 620 eV with finer grids moved the meta-GGAs' change of gap, Fermi level and mass by at most 1%. For Al in 54 atoms of Si, a finer k-mesh moved HSE06's by 3%, 1% and under 1%. The array's shape matters. For 147 dopants in two shapes of cell, scaled to one concentration, r²SCAN's change of gap differed by a median of 0.012 eV (28% of it), and for one in ten by over 0.04 eV, or more than its own size. Between two shapes of cell, for 120 donors and acceptors in r²SCAN, the dopant's effect on the Fermi level differed by a median of 0.006 eV (2% of its depth), and for one in ten by over 0.04 eV (9%). Its effect on the mass differed by under 4% of the mass for nine in ten. ", "HSE06, a screened hybrid": {"k_mesh": "2×2×2, shifted off Γ", "spin": "It was started with a moment, and the array's moments are all parallel. An edge's level is the two spins' mean.", "outcome": "The dopant mixes so strongly with the host's valence band that its holes are neither clearly free nor clearly bound, so they are given no number, Fermi level or mass.", "moment_bohr_magnetons": {"in_the_dopant's_sphere": 2.41, "in_its_neighbours'": 0.0}, "undoped_gap_eV": 1.091, "conduction_edge": {"shift_eV": 0.046, "weight_kept_percent": 66, "on_the_dopant_percent": 17.0, "split_in_the_majority_spin_between": [{"shift_eV": 0.021, "weight_percent": 66}, {"shift_eV": 0.583, "weight_percent": 24}], "minority_spin_over_majority_eV": 0.05}, "valence_edge": {"note": "It isn't well defined, since the dopant spreads its weight over levels that lie well apart.", "split_in_the_majority_spin_between": [{"shift_eV": -0.304, "weight_percent": 80}, {"shift_eV": 2.126, "weight_percent": 12}]}, "next_valleys": [{"band": "conduction", "at": "L", "from_the_edge_when_undoped_eV": 0.426, "change_eV": null}], "valence_band_at_the_level_that_one_hole_for_each_dopant_would_reach": {"slope_over_the_undoped_band's": 0.75, "at_each_pair_of_k_points": [0.78, 0.76, 0.74, 0.74], "with_only_the_seven_nearest_put_down_to_the_array": 0.73, "with_the_array's_own_slowing": 0.67, "weight_kept_percent": 64, "on_the_dopant_percent": 14.0, "mostly_in_its_shell": "d", "on_the_replaced_atom_when_undoped_percent": 2.5}, "dopant's_own_levels": [{"shell": "d", "lies": "in the valence band", "spin": "majority", "on_the_dopant_percent": 39}, {"shell": "d", "lies": "in the gap", "spin": "majority", "filled_percent": 0, "on_the_dopant_percent": 42}, {"shell": "d", "lies": "in the conduction band", "spin": "majority", "mean_eV": 1.51, "filled_percent": 0, "on_the_dopant_percent": 53}, {"shell": "d", "lies": "in the conduction band", "spin": "minority", "mean_eV": 2.27, "filled_percent": 0, "on_the_dopant_percent": 35}], "energies_looked_at_eV": [-1.5, 3.3]}, "r²SCAN, a meta-GGA": {"k_mesh": "6×6×6, shifted off Γ", "spin": "It was started with a moment, and the array's moments are all parallel. An edge's level is the two spins' mean.", "outcome": "Each dopant gives 1 free hole to the host's valence band, or 1.5×10²¹ cm⁻³.", "moment_bohr_magnetons": {"cell": 2.45, "in_the_dopant's_sphere": 2.18, "in_its_neighbours'": -0.11}, "undoped_gap_eV": 0.774, "gap_change_eV": 0.237, "conduction_edge": {"shift_eV": 0.084, "weight_kept_percent": 62, "on_the_dopant_percent": 19.0, "split_in_the_majority_spin_between": [{"shift_eV": 0.073, "weight_percent": 62}, {"shift_eV": 0.567, "weight_percent": 24}], "minority_spin_over_majority_eV": 0.021}, "valence_edge": {"shift_eV": -0.153, "weight_kept_percent": 77, "on_the_dopant_percent": 20.0, "split_in_the_majority_spin_between": [{"shift_eV": -0.287, "weight_percent": 77}, {"shift_eV": 1.761, "weight_percent": 15}], "minority_spin_over_majority_eV": 0.268}, "next_valleys": [{"band": "conduction", "at": "L", "from_the_edge_when_undoped_eV": 0.421, "change_eV": null}], "free_holes": {"undoped_in_a_uniform_background": {"gap_change_eV": 0.032, "fermi_level_below_the_valence_edge_eV": 0.448, "optical_mass_in_electron_masses": 0.344, "unscreened_plasma_energy_eV": 2.42}, "undoped_with_rigid_bands": {"fermi_level_below_the_valence_edge_eV": 0.451, "optical_mass_in_electron_masses": 0.342, "unscreened_plasma_energy_eV": 2.43, "states_at_the_fermi_level_per_eV_cm3": 5.5e+21}, "rigid_bands'_change_with_spin_orbit_coupling": {"fermi_level's_depth_eV": 0.056, "optical_mass_percent": 6}}, "dopant's_own_levels": [{"shell": "d", "lies": "in the valence band", "spin": "majority", "mean_eV": -0.56, "range_eV": [-1.64, -0.14], "filled_percent": 97, "on_the_dopant_percent": 56}, {"shell": "d", "lies": "in the conduction band", "spin": "majority", "mean_eV": 1.31, "range_eV": [0.97, 1.92], "filled_percent": 0, "on_the_dopant_percent": 54}, {"shell": "d", "lies": "in the conduction band", "spin": "minority", "mean_eV": 2.43, "range_eV": [1.34, 3.72], "filled_percent": 0, "on_the_dopant_percent": 42}], "energies_looked_at_eV": [-1.4, 3.1], "notes": ["We couldn't follow the unfolded band at the sampled k-points, where the dopant mixes strongly with it or another band crosses it, so it's given no Fermi level or mass."]}, "TASK, a meta-GGA made for band gaps": {"k_mesh": "6×6×6, shifted off Γ", "spin": "It was started with a moment, and the array's moments are all parallel. An edge's level is the two spins' mean.", "outcome": "Each dopant gives 1 free hole to the host's valence band, or 1.5×10²¹ cm⁻³.", "moment_bohr_magnetons": {"cell": 2.78, "in_the_dopant's_sphere": 2.52, "in_its_neighbours'": -0.16}, "undoped_gap_eV": 1.105, "conduction_edge": {"note": "It isn't well defined, since the dopant spreads its weight over levels that lie well apart.", "split_in_the_majority_spin_between": [{"shift_eV": -0.03, "weight_percent": 42}, {"shift_eV": 0.413, "weight_percent": 45}]}, "valence_edge": {"shift_eV": -0.132, "weight_kept_percent": 75, "on_the_dopant_percent": 17.0, "split_in_the_majority_spin_between": [{"shift_eV": -0.349, "weight_percent": 75}, {"shift_eV": 1.843, "weight_percent": 15}], "minority_spin_over_majority_eV": 0.433}, "next_valleys": [{"band": "conduction", "at": "L", "from_the_edge_when_undoped_eV": 0.541, "change_eV": null}], "free_holes": {"undoped_in_a_uniform_background": {"gap_change_eV": 0.035, "fermi_level_below_the_valence_edge_eV": 0.499, "optical_mass_in_electron_masses": 0.319, "unscreened_plasma_energy_eV": 2.52}, "undoped_with_rigid_bands": {"fermi_level_below_the_valence_edge_eV": 0.501, "optical_mass_in_electron_masses": 0.317, "unscreened_plasma_energy_eV": 2.52, "states_at_the_fermi_level_per_eV_cm3": 5e+21}}, "impurity_bands_in_the_gap": [{"spin": "majority", "mean_eV": 1.18, "range_eV": [1.5], "filled_percent": 0, "on_the_dopant_percent": 59, "on_its_neighbours_percent": 12, "can_hold_electrons": 1}], "dopant's_own_levels": [{"shell": "d", "lies": "in the valence band", "spin": "majority", "mean_eV": -0.7, "range_eV": [-1.75, -0.2], "filled_percent": 99, "on_the_dopant_percent": 57}, {"shell": "d", "lies": "in the conduction band", "spin": "majority", "mean_eV": 1.31, "range_eV": [1.06, 1.51], "filled_percent": 0, "on_the_dopant_percent": 60}, {"shell": "d", "lies": "in the conduction band", "spin": "minority", "mean_eV": 3.27, "range_eV": [2.39, 4.15], "filled_percent": 0, "on_the_dopant_percent": 38}], "energies_looked_at_eV": [-0.8, 3.5], "notes": ["We couldn't follow the unfolded band at the sampled k-points, where the dopant mixes strongly with it or another band crosses it, so it's given no Fermi level or mass."]}, "LAK, a meta-GGA made for gaps and bonding": {"k_mesh": "6×6×6, shifted off Γ", "spin": "It was started with a moment, and the array's moments are all parallel. An edge's level is the two spins' mean.", "outcome": "Each dopant gives 1 free hole to the host's valence band, or 1.5×10²¹ cm⁻³.", "moment_bohr_magnetons": {"cell": 2.8, "in_the_dopant's_sphere": 2.29, "in_its_neighbours'": -0.08}, "undoped_gap_eV": 1.112, "gap_change_eV": 0.162, "conduction_edge": {"shift_eV": 0.055, "weight_kept_percent": 57, "on_the_dopant_percent": 23.0, "split_in_the_majority_spin_between": [{"shift_eV": 0.03, "weight_percent": 57}, {"shift_eV": 0.493, "weight_percent": 31}], "minority_spin_over_majority_eV": 0.049}, "valence_edge": {"shift_eV": -0.106, "weight_kept_percent": 80, "on_the_dopant_percent": 20.0, "split_in_the_majority_spin_between": [{"shift_eV": -0.257, "weight_percent": 80}, {"shift_eV": 1.962, "weight_percent": 12}], "minority_spin_over_majority_eV": 0.301}, "next_valleys": [{"band": "conduction", "at": "L", "from_the_edge_when_undoped_eV": 0.45, "change_eV": null}], "free_holes": {"undoped_in_a_uniform_background": {"gap_change_eV": 0.03, "fermi_level_below_the_valence_edge_eV": 0.44, "optical_mass_in_electron_masses": 0.361, "unscreened_plasma_energy_eV": 2.37}, "undoped_with_rigid_bands": {"fermi_level_below_the_valence_edge_eV": 0.442, "optical_mass_in_electron_masses": 0.359, "unscreened_plasma_energy_eV": 2.37, "states_at_the_fermi_level_per_eV_cm3": 5.6e+21}}, "dopant's_own_levels": [{"shell": "d", "lies": "in the valence band", "spin": "majority", "mean_eV": -0.7, "range_eV": [-1.71, -0.27], "on_the_dopant_percent": 54}, {"shell": "d", "lies": "in the conduction band", "spin": "majority", "mean_eV": 1.49, "range_eV": [1.19, 2.03], "filled_percent": 0, "on_the_dopant_percent": 58}, {"shell": "d", "lies": "in the conduction band", "spin": "minority", "mean_eV": 2.61, "range_eV": [1.61, 3.93], "filled_percent": 0, "on_the_dopant_percent": 43}], "energies_looked_at_eV": [-1.4, 3.4], "notes": ["We couldn't follow the unfolded band at the sampled k-points, where the dopant mixes strongly with it or another band crosses it, so it's given no Fermi level or mass."]}}, "run_times": ["PBEsol relaxation of a doped cell in VASP, 6 runs (64 atoms): 667 to 1,086 s each on 8 vCPUs (AMD EPYC).", "r²SCAN relaxation of a doped cell in VASP, 3 runs (32 to 64 atoms): 589 to 724 s each on 16 vCPUs (AMD EPYC, Intel Xeon).", "r²SCAN relaxation of a doped cell in VASP (64 atoms): 1,257 s on 32 vCPUs (AMD EPYC).", "r²SCAN relaxation of a doped cell in VASP (32 atoms): 507 s on 8 vCPUs (AMD EPYC).", "r²SCAN stress of the doped cell in VASP, 2 runs (32 atoms): 683 to 1,012 s each on 8 vCPUs (AMD EPYC).", "r²SCAN stress of the undoped cell in VASP (32 atoms): 295 s on 8 vCPUs (AMD EPYC).", "r²SCAN bands of the doped cell in VASP (32 atoms): 894 s on 16 vCPUs (AMD EPYC).", "r²SCAN bands of the undoped cell in VASP (32 atoms): 576 s on 8 vCPUs (AMD EPYC).", "r²SCAN bands of the undoped cell with carriers in a uniform background in VASP (32 atoms): 576 s on 8 vCPUs (AMD EPYC).", "TASK bands of the doped cell in VASP (32 atoms): 567 s on 16 vCPUs (Intel Xeon).", "TASK bands of the undoped cell in VASP (32 atoms): 358 s on 8 vCPUs (Intel Xeon).", "TASK bands of the undoped cell with carriers in a uniform background in VASP (32 atoms): 366 s on 8 vCPUs (Intel Xeon).", "LAK bands of the doped cell in VASP (32 atoms): 359 s on 16 vCPUs (AMD EPYC).", "LAK bands of the undoped cell in VASP (32 atoms): 360 s on 8 vCPUs (Intel Xeon).", "LAK bands of the undoped cell with carriers in a uniform background in VASP (32 atoms): 344 s on 8 vCPUs (Intel Xeon).", "HSE06 bands of the doped cell in VASP (32 atoms): 939 s on 32 vCPUs (AMD EPYC).", "HSE06 bands of the undoped cell in VASP (32 atoms): 514 s on 16 vCPUs (AMD EPYC).", "HSE06 bands of the undoped cell with carriers in a uniform background in VASP (32 atoms): 611 s on 16 vCPUs (AMD EPYC)."]}